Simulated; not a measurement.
{"property": "hyperfine couplings of a paramagnetic defect, as ESR and ENDOR would see them", "host": "silicon", "formula": "Si", "defect": "an interstitial C next to an interstitial C", "symbol": "C_i–C_i", "charge": -1, "spin_S": "1/2", "method": "Every coupling is calculated by DFT, and not measured, in the plane-wave PAW program VASP 6.6.1 (a patched build), with the tensors as in Szász, Hornos, Marsman and Gali (Phys. Rev. B 88, 075202). Each is under its method's name: the screened hybrid HSE06; DD-PBE0, an unscreened hybrid with a share of 1/ε∞ = 0.089 of exact exchange (with ε∞ from HSE06 in our DFT code); the meta-GGA r²SCAN; or the GGA PBEsol. With less exact exchange a trapped carrier tends to spread further. The cell has 216 sites, on r²SCAN's lattice from our DFT code, with the Γ point alone, a cutoff of 400 eV and the PAW files C and Si_GW. The starting structure and the spin came from an earlier search over sites, shapes and spins, in r²SCAN and HSE06 in our DFT code. HSE06 relaxed it at that spin, aiming at forces under 0.05 eV/Å. Each method was then made self-consistent at that one structure and spin, from HSE06's orbitals. To show the one k-point's error, which is probably smaller in the hybrids, PBEsol was also run on a 2×2×2 Monkhorst–Pack mesh. The contact term includes VASP's perturbative term for the core's polarisation at C, which VASP finds with a GGA's potential in every method. It leaves out the frozen core's polarisation at Si. The calculation is scalar-relativistic, with no spin–orbit coupling, and so has no g shift and no orbital term. It has no vibrations either. Nuclear spins, moments and abundances are from EasySpin's table, after Stone (IAEA INDC(NDS)-0658 and 0650).", "lab_check": "For nuclei other than transition-metal guests' own, the method passed its check against 73 measured couplings of 45 centres: HSE06's median error in a coupling's size was 7%, with 65 within 30%. DD-PBE0's was 7%, r²SCAN's 10% and PBEsol's 19%. HSE06's median error in 16 measured quadrupole couplings' sizes was 8%, and 58 of 71 centres had the point group of their source's model. Signs weren't checked, and many of the measured values were read from abstracts or from others' tables. Another 8 measured centres have no finished calculation.", "known_error": "In tests in HSE06 on a few centres, the largest coupling of the atom with the most spin changed by up to 7% in a cell twice as large (5 centres, in SiC, AlN, Si₃N₄ and HfO₂), by up to 3% with a higher cutoff and finer grids (9 centres), and by under 1% when relaxed further (10). In the first two of those tests, weaker couplings changed by up to 11% and 6%. All of those were at the Γ point. For five more centres in smaller cells of InGaZnO₄, In₂O₃ and ZnO, three of them at a mean-value point, the higher cutoff and finer grids changed none by over 4%. In narrower gaps the spin reaches further, and the errors are larger: for Se⁺ in Si, in PBEsol, 512 sites on a mesh changed the nearest Si's coupling by about 20%, and a weaker one by over a factor of two. Each PAW file was tested on a few small radicals or free ions, against all-electron X2C in PySCF in the same functional, with the coupling's operator by our own code. Each isotope below has VASP's error in a for the worst test with s-like spin, and for the worst with pure p or d spin, whose a comes from polarisation alone, where there was such a test. Those errors are percentages of the all-electron HSE06 value, and a positive one lies on the side away from zero. With p or d spin, much of r²SCAN's and PBEsol's difference from HSE06 in a is this error in the core's treatment, so b and the atoms' spins compare the functionals more fairly. The field gradients weren't tested in that way. Quadrupole couplings of B, Zn, Ga, Ge and In may be somewhat off. Searching 61 defects again, with three times the random moves, found a lower state at 7 of their 183 stable charges (4%).", "definitions": "Couplings are for H = S·A·I, with the state's whole spin S, and include the sign of the isotope's magnetic moment. The isotropic part a is the contact term. The axial part b is half of the dipolar principal value of largest size, so an axial tensor has a + 2b along its axis and a − b across it. At g = 2, 28.0 MHz splits a line by 1 mT. Vzz is the electric field gradient's principal value of largest size, and η is |Vxx − Vyy|/|Vzz|. In the methods other than HSE06, b and Vzz are from the principal values whose axes lie nearest to HSE06's. An atom's spin is the net spin, in electrons, of all the space that is nearer to it than to any other atom, so a vacancy's is shared among its neighbours. The parts by angular momentum are those within its PAW sphere, which misses much of a diffuse orbital and can take in some of a neighbour's. Places are in Å from the defect's middle. They and the axes are in the Cartesian frame of the primitive cell below. A small v is a vacancy.", "structure_in_HSE06": {"in_words": "One C lies between the sites, with 3 Si at 1.77 to 1.81 Å. One C lies between the sites, with 3 Si at 1.79 to 1.86 Å. Those two atoms are 2.66 Å apart. Of the host's other atoms, these have drawn apart: Si–Si from 2.36 to 3.23 Å and Si–Si from 2.36 to 3.31 Å.", "atoms_as_element_x_y_z_spin": ["C 0.88 -0.46 -0.88 0.01", "C -0.88 0.46 0.88 0.59", "Si 2.08 -0.94 -2.08 0.00", "Si 0.34 1.15 -0.34 0.01", "Si -2.09 0.95 2.10 0.01", "Si -0.30 -1.16 0.30 0.01", "Si 0.71 -2.16 -3.50 0.00", "Si 3.50 -2.16 -0.71 0.00", "Si -0.69 2.18 3.50 0.04", "Si -3.50 2.18 0.69 0.04"]}, "spin_on_all_atoms_by_element": {"HSE06": {"C": 0.6, "Si": 0.4}, "DD-PBE0": {"C": 0.51, "Si": 0.49}, "r²SCAN": {"C": 0.58, "Si": 0.42}, "PBEsol": {"C": 0.37, "Si": 0.63}, "PBEsol on the mesh": {"C": 0.37, "Si": 0.63}}, "isotopes": {"¹³C": {"I": "1/2", "γ/2π_MHz/T": 10.708, "natural_abundance_percent": 1.07, "tests_on_radicals": {"with s-like spin": {"all_electron_a_in_HSE06_MHz": 288, "VASP's_error_percent": {"HSE06": 1, "r²SCAN": 9, "PBEsol": 5}}, "with pure p spin": {"all_electron_a_in_HSE06_MHz": 83.2, "VASP's_error_percent": {"HSE06": 5, "r²SCAN": 40, "PBEsol": 19}}, "VASP's_error_in_b_in_HSE06_percent": 3}}, "²⁹Si": {"I": "1/2", "γ/2π_MHz/T": -8.465, "natural_abundance_percent": 4.6832, "tests_on_radicals": {"with s-like spin": {"all_electron_a_in_HSE06_MHz": -416, "VASP's_error_percent": {"HSE06": 1, "r²SCAN": -5, "PBEsol": 2}}, "with pure p spin": {"all_electron_a_in_HSE06_MHz": -145, "VASP's_error_percent": {"HSE06": 3, "r²SCAN": -15, "PBEsol": 8}}, "VASP's_error_in_b_in_HSE06_percent": -1}}}, "about_the_shells": "No symmetry was imposed on the runs. The approximate point group has those of the crystal's operations that keep the nearby atoms within 0.07 Å (0.2 Å in a flexible network, if its bonds match), and the main spins and their couplings within 15%, in HSE06 or on a mesh if one was run. Spins and tensors are averaged over it, since the supercell and its k-point often have less symmetry than the defect. Where they split like nuclei by more than that, the group found is too low. A shell is the nuclei of one element that lie about as far from the defect's middle and whose principal values match within about 5% of the largest, by symmetry or by chance. Its values are their mean, and its place, neighbours and axis are those of one of them. Only the defect's own atoms, those with the most spin and the most strongly coupled are given, and none that lies nearly as close to the defect's image in the next cell. The values are for one frozen structure, whose spin can be gathered on fewer atoms than ESR finds. A real centre that hops or tunnels between like distortions shows their average, and one on another of the host's sites may differ.", "approximate_point_group": "Cs", "shells": [{"nucleus": "¹³C", "count": 1, "role": "the defect's own and the one with the most spin in HSE06", "place_Å": "-0.88 0.46 0.88", "neighbours": "3 Si at 1.79 to 1.86 Å", "spin_on_each_atom": {"HSE06": 0.593, "DD-PBE0": 0.506, "r²SCAN": 0.575, "PBEsol": 0.351, "PBEsol on the mesh": 0.317}, "spin_in_its_sphere_in_HSE06": {"s": 0.017, "p": 0.289}, "isotropic_a_MHz": {"HSE06": 53.2, "DD-PBE0": 39.7, "r²SCAN": 98.4, "PBEsol": 26.2, "PBEsol on the mesh": 21.9}, "core's_part_of_a_in_HSE06_MHz": -59.8, "axial_b_MHz": {"HSE06": 50.7, "DD-PBE0": 44.1, "r²SCAN": 51.1, "PBEsol": 29.9, "PBEsol on the mesh": 27.1}, "principal_values_in_HSE06_MHz": [155, 3.16, 1.9], "axis_of_b_in_HSE06": "0.71 0.00 0.71"}, {"nucleus": "¹³C", "count": 1, "role": "the defect's own", "place_Å": "0.88 -0.46 -0.88", "from_the_nearest_atom_with_the_most_spin_Å": 2.66, "neighbours": "3 Si at 1.77 to 1.81 Å", "spin_on_each_atom": {"HSE06": 0.007, "DD-PBE0": 0.001, "r²SCAN": 0.008, "PBEsol": 0.015, "PBEsol on the mesh": 0.053}, "spin_in_its_sphere_in_HSE06": {"p": 0.003}, "isotropic_a_MHz": {"PBEsol": -0.69, "PBEsol on the mesh": 2.52}, "core's_part_of_a_in_HSE06_MHz": -0.58, "axial_b_MHz": {"HSE06": -0.55, "DD-PBE0": -0.27, "r²SCAN": -0.59, "PBEsol": -0.85, "PBEsol on the mesh": -2.45}, "principal_values_in_HSE06_MHz": [-2.32, -0.82, -0.54], "axis_of_b_in_HSE06": "0.23 0.94 -0.23"}, {"nucleus": "²⁹Si", "count": 2, "place_Å": "-2.07 -2.21 -0.76", "from_the_nearest_atom_with_the_most_spin_Å": 3.35, "neighbours": "4 Si at 2.31 to 2.36 Å", "spin_on_each_atom": {"HSE06": 0.034, "DD-PBE0": 0.038, "r²SCAN": 0.034, "PBEsol": 0.043, "PBEsol on the mesh": 0.053}, "spin_in_its_sphere_in_HSE06": {"s": 0.006, "p": 0.013}, "isotropic_a_MHz": {"HSE06": -52.3, "DD-PBE0": -58.3, "r²SCAN": -54.9, "PBEsol": -67.8, "PBEsol on the mesh": -71.9}, "axial_b_MHz": {"HSE06": -4.3, "DD-PBE0": -4.68, "r²SCAN": -4.18, "PBEsol": -4.94, "PBEsol on the mesh": -6.49}, "principal_values_in_HSE06_MHz": [-60.9, -48.3, -47.8], "axis_of_b_in_HSE06": "0.54 0.67 0.50"}, {"nucleus": "²⁹Si", "count": 2, "place_Å": "-0.69 2.18 3.50", "from_the_nearest_atom_with_the_most_spin_Å": 3.14, "neighbours": "4 Si at 2.32 to 2.36 Å", "spin_on_each_atom": {"HSE06": 0.035, "DD-PBE0": 0.035, "r²SCAN": 0.036, "PBEsol": 0.03, "PBEsol on the mesh": 0.024}, "spin_in_its_sphere_in_HSE06": {"s": 0.004, "p": 0.012, "d": 0.001}, "isotropic_a_MHz": {"HSE06": -39.0, "DD-PBE0": -32.5, "r²SCAN": -39.5, "PBEsol": -20.5, "PBEsol on the mesh": -14.6}, "axial_b_MHz": {"HSE06": -4.37, "DD-PBE0": -4.25, "r²SCAN": -4.43, "PBEsol": -3.45, "PBEsol on the mesh": -2.72}, "principal_values_in_HSE06_MHz": [-47.7, -35.3, -34.0], "axis_of_b_in_HSE06": "0.62 0.58 0.53"}, {"nucleus": "²⁹Si", "count": 2, "place_Å": "-0.78 2.24 -2.05", "from_the_nearest_atom_with_the_most_spin_Å": 3.43, "neighbours": "4 Si at 2.32 to 2.36 Å", "spin_on_each_atom": {"HSE06": 0.03, "DD-PBE0": 0.036, "r²SCAN": 0.032, "PBEsol": 0.045, "PBEsol on the mesh": 0.048}, "spin_in_its_sphere_in_HSE06": {"s": 0.003, "p": 0.012}, "isotropic_a_MHz": {"HSE06": -29.6, "DD-PBE0": -34.4, "r²SCAN": -31.0, "PBEsol": -44.6, "PBEsol on the mesh": -54.7}, "axial_b_MHz": {"HSE06": -3.92, "DD-PBE0": -4.65, "r²SCAN": -4.11, "PBEsol": -5.63, "PBEsol on the mesh": -6.04}, "principal_values_in_HSE06_MHz": [-37.5, -26.0, -25.4], "axis_of_b_in_HSE06": "0.63 -0.53 0.57"}, {"nucleus": "²⁹Si", "count": 1, "place_Å": "-2.09 0.95 2.10", "from_the_nearest_atom_with_the_most_spin_Å": 1.79, "neighbours": "1 C at 1.79 Å and 3 Si at 2.33 to 2.38 Å", "spin_on_each_atom": {"HSE06": 0.014, "DD-PBE0": 0.019, "r²SCAN": 0.009, "PBEsol": 0.022, "PBEsol on the mesh": 0.019}, "spin_in_its_sphere_in_HSE06": {"s": -0.004, "p": -0.011, "d": 0.013}, "isotropic_a_MHz": {"HSE06": 32.4, "DD-PBE0": 24.5, "r²SCAN": 29.9, "PBEsol": 14.3, "PBEsol on the mesh": 12.6}, "axial_b_MHz": {"HSE06": 0.75, "DD-PBE0": 0.78, "r²SCAN": 0.96, "PBEsol": 0.87, "PBEsol on the mesh": 0.69}, "principal_values_in_HSE06_MHz": [33.9, 31.9, 31.4], "axis_of_b_in_HSE06": "-0.53 0.66 0.53"}, {"nucleus": "²⁹Si", "count": 2, "place_Å": "0.34 1.15 -0.34", "from_the_nearest_atom_with_the_most_spin_Å": 1.86, "neighbours": "2 C at 1.78 to 1.86 Å and 3 Si at 2.32 to 2.48 Å", "spin_on_each_atom": {"HSE06": 0.012, "DD-PBE0": 0.016, "r²SCAN": 0.008, "PBEsol": 0.021, "PBEsol on the mesh": 0.024}, "spin_in_its_sphere_in_HSE06": {"s": -0.003, "p": -0.011, "d": 0.012}, "isotropic_a_MHz": {"HSE06": 29.6, "DD-PBE0": 23.9, "r²SCAN": 26.9, "PBEsol": 17.1}, "axial_b_MHz": {"HSE06": -0.86, "DD-PBE0": -0.66, "r²SCAN": -0.95, "PBEsol": -0.44, "PBEsol on the mesh": -0.52}, "principal_values_in_HSE06_MHz": [30.5, 30.3, 27.8], "axis_of_b_in_HSE06": "0.25 0.93 -0.25"}, {"nucleus": "²⁹Si", "count": 2, "place_Å": "-4.84 3.49 2.07", "from_the_nearest_atom_with_the_most_spin_Å": 5.12, "neighbours": "4 Si at 2.32 to 2.36 Å", "spin_on_each_atom": {"HSE06": 0.016, "DD-PBE0": 0.016, "r²SCAN": 0.017, "PBEsol": 0.014, "PBEsol on the mesh": 0.012}, "spin_in_its_sphere_in_HSE06": {"s": 0.002, "p": 0.005}, "isotropic_a_MHz": {"PBEsol": -19.1, "PBEsol on the mesh": -14.3}, "axial_b_MHz": {"HSE06": -1.83, "DD-PBE0": -1.81, "r²SCAN": -1.88, "PBEsol": -1.52, "PBEsol on the mesh": -1.48}, "principal_values_in_HSE06_MHz": [-20.6, -15.3, -14.9], "axis_of_b_in_HSE06": "0.63 -0.55 -0.54"}], "agreement_between_methods": {"about": "Each is against HSE06. The overlap is 1 − Σ|s − s′|/Σ(|s| + |s′|) over all atoms, and is 1 where their spins are the same. The counts and the mean are over the shells above that have a principal value of 5 MHz or more in HSE06, and the mean is of the changes' sizes, in the principal value whose axis lies nearest to that of HSE06's largest.", "DD-PBE0": {"overlap_of_the_atoms'_spins": 0.91, "shells_with_the_same_sign_of_a": "7 of 7", "same_strongest_shell": true, "mean_change_in_the_largest_principal_value_percent": 15}, "r²SCAN": {"overlap_of_the_atoms'_spins": 0.97, "shells_with_the_same_sign_of_a": "7 of 7", "same_strongest_shell": true, "mean_change_in_the_largest_principal_value_percent": 9}, "PBEsol": {"overlap_of_the_atoms'_spins": 0.75, "shells_with_the_same_sign_of_a": "7 of 7", "same_strongest_shell": true, "mean_change_in_the_largest_principal_value_percent": 38}}, "host_crystal": {"space_group": "Fd-3m", "primitive_cell_Å": ["0.0000 2.7221 -2.7221", "-2.7221 -2.7221 0.0000", "0.0000 2.7221 2.7221"], "supercell_matrix": [[-3, -6, -3], [-3, 0, 3], [-3, 0, -3]], "nearest_image_Å": 16.3}, "run_times": ["a rough start in PBEsol or PBEsol+U, an HSE06 relaxation, and the couplings in HSE06 and then in the three other methods, and in PBEsol on a mesh, in VASP (218 atoms): 6,819 s on 32 vCPUs (Intel Xeon)."]}